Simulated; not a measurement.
{"formula": "CaCuScS3", "space_group": "P2_1/m", "property": "Bader charges", "method": {"name": "r²SCAN, with Bader's analysis of the density", "program": "our DFT code", "known_error": "In our tests on over 100 crystals, our DFT code's and VASP's mean charges of an element differed by 0.01 e in the median, and by about 0.3 e at most, in perchlorates, where our DFT code's match a calculation with all the electrons."}, "notes": ["Sites are numbered by element in the order of the structure's list, and are given only where an element's atoms differ by 0.05 e or more.", "A Bader charge is not an oxidation state: in a salt it's usually smaller, and in an alloy it also counts how the atoms share the space.", "Our own script averages the atoms' charges, and gives any maximum of the density on a bond between two like atoms of a non-metal or metalloid to those atoms.", "The remaining notes are on the crystal's structure and ground state.", "r²SCAN puts Cu's and Ag's filled d levels too high, so such a compound's gap is typically 0.6 to 1.1 eV too narrow, and can close."], "caution": "The crystal's structure or ground state is in some doubt; see the notes after the results.", "values": {"mean_charges_e": {"Ca": 1.54, "Cu": 0.39, "Sc": 1.86, "S": -1.26}, "charges_of_unlike_sites_e": {"S1": -1.3, "S2": -1.36, "S3": -1.12}, "mean_basin_volumes_Å3": {"Ca": 13.5, "Cu": 12.1, "Sc": 10.0, "S": 27.1}}, "structure": {"cell": {"a": 7.708, "b": 3.739, "c": 8.368, "beta": 104.06}, "sites": [["Ca", "2e", 0.1949, 0.25, 0.2409], ["Cu", "2e", 0.0871, 0.25, 0.5878], ["Sc", "2e", 0.6738, 0.25, 0.1661], ["S", "2e", 0.1019, 0.25, 0.8641], ["S", "2e", 0.5628, 0.25, 0.843], ["S", "2e", 0.764, 0.25, 0.482]], "relaxed_in": "r²SCAN", "starting_structure": "a calculated one from the Open Quantum Materials Database"}, "ground_state": {"method": "r²SCAN", "program": "our DFT code", "energy_above_hull_meV_per_atom": 5, "magnetic_order": "none"}, "notes_on_the_results": {"notes": ["The remaining notes are on the crystal's structure and ground state.", "The crystal's relaxation moved far from the starting structure."]}, "run_times": {"this_property": ["Our DFT code, r²SCAN single point with Bader charges (12 atoms, 168 k-points): 27 s on 4 vCPUs (Intel Xeon)."]}}